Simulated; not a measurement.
{"fragment": "SiH2F", "formula": "SiH2F", "face": "tetragonal MoSi₂(112)", "about": "Part of a network of reactions for the thermal atomic layer deposition of MoSi2 on itself. The slab was cut from the crystal at rev-vdW-DF2's lattice (a = 3.215, c = 7.867 Å), and is 8.3 Å thick, with its lowest 57% of atoms held and Si outermost. In rev-vdW-DF2 it had the lowest surface energy of 19 endings of 9 low-index faces that aren't polar, each in its smallest cell, at chemical potentials midway between those of the film's equilibria with its two neighbouring solids. In rev-vdW-DF2's tests of this slab with Cl, CO and an adatom, a finer k-mesh than the energies' moved an energy of adsorption by up to 0.02 eV (1.8%), a wider cell (where the site was the same) by 0.03 eV (2.3%), and more held layers by 0.09 eV (7.4%), where the percentages are of those energies' mean size. Its outer atoms shift off their symmetric places, in patterns that lie within 0.02 eV a cell of one another. The film is taken to be this form of the crystal, though it may grow in another, or be amorphous.", "method": "Plane-wave PAW DFT. rev-vdW-DF2 made the structures and vibrations, from starts that learned potentials proposed, and r²SCAN+rVV10, optB88-vdW and RPBE are single points on those structures. optB88-vdW is close kin to rev-vdW-DF2, so their agreement shows little, and RPBE has no dispersion, so it binds large fragments too weakly. A star marks what is adsorbed. Each fragment is alone in its cell on a clean face, where a film that grows is crowded and rough. Energies are electronic, with no zero-point energy unless they say so. The slab is Mo24Si60, with its lowest 48 atoms held, in a cell of 1.24 nm² by 25 Å, with a dipole correction. Its k-mesh is 2×2 shifted for structures and 3×3 for energies, which are extrapolated from a Gaussian smearing of 0.2 eV. Each energy had a search for lower electronic states. rev-vdW-DF2's also tested for a magnet, and the other methods have spin only where it found one. Free molecules and solids were relaxed in rev-vdW-DF2 too, in cells and meshes of their own, and each method has one cutoff for them and the slab. Atoms count as bonded within 1.22 times the sum of their covalent radii plus 0.1 Å, and hollows of different stacking aren't told apart. Wavenumbers are with the slab held still, so by the reduced mass the stretch of a bond to one of its atoms is too low, by up to about half where that atom is much the lighter.", "search": "The learned potential PET-MAD relaxed 40 starts, which were made by docking it at random sites. It then tried 16 changes to the lowest. Another learned potential relaxed 96 more starts. DFT relaxed 5 of the proposed structures.", "known_errors": ["Against 9 binding energies of H, O and small molecules on Ru, Rh and Ir, derived from measurements, the mean absolute error was 0.33 eV (29% of the mean size) in rev-vdW-DF2, 0.49 (43%) in r²SCAN+rVV10, 0.33 (29%) in optB88-vdW and 0.29 (25%) in RPBE. In rev-vdW-DF2, all of them were too strong. RPBE's error is mostly that of NH₃ and two alkanes, which it binds too weakly or not at all. In rev-vdW-DF2, 7 differences between them of over 0.2 eV (0.61 on average) were 25% off, and 100% had the right sign. So rev-vdW-DF2 missed our pass mark (0.2 eV and 25%, with differences under 50% off and 85% right in sign). Trends between faces are barely tested. No measured case had a halogen, a precursor or a large ligand, or was on Mo or a compound.", "A random 75 early fragments were searched again, about three times as hard and from another seed. In rev-vdW-DF2 that found a state over 0.1 eV lower (3% of a mean formation energy) in 6 of them, by at most 0.8 eV. The larger ones among them had had about 50 to 65 starts on PET-MAD, where later ones have 112."], "first_starts_that_became_something_else_on_PET-MAD": {"SiH2* + F*": 6, "SiHF* + H*": 2}, "formation_energy_eV": {"reaction": "HF(g) + SiH4(g) → SiH2F* + 1.5 H2(g)", "rev-vdW-DF2": -1.89, "r²SCAN+rVV10": -2.01, "optB88-vdW": -1.97, "RPBE": -1.48, "range": "0.53 eV, 29% of their mean size (0.12 eV without RPBE)", "signs": "agree"}, "in_rev-vdW-DF2": {"bonded": "Si to 1 Si", "bonds_to_the_slab_Å": {"Si2–Si(s)": [2.34]}, "own_bonds_Å": {"F1–Si2": 1.62, "Si2–H3": 1.5, "Si2–H4": 1.5}, "bader_charge_e": -0.01, "bader_charges_e": {"F1": -0.86, "Si2": 2.15, "H3": -0.65, "H4": -0.65}, "work_function_eV": {"clean": 4.58, "with_it": 4.86}, "largest_move_of_a_slab_atom_Å": 0.12, "wavenumbers_cm-1": "27 30 76 153 299 452 700 800 829 896 2123 2139", "poses_and_their_eV_above_it_on_the_structures_mesh": [["Si to 1 Si", 0.0], ["Si to 1 Si", 0.03]], "structure_Å": "F1 0.00 0.00 3.32; Si2 0.84 1.05 2.42; H3 2.27 0.96 2.83; H4 0.31 2.42 2.72; Si(s) 0.68 0.67 0.11"}, "run_times": ["a search for a fragment's poses with the learned potential PET-MAD (88 atoms): 181 s on 16 vCPUs (AMD EPYC).", "relaxations with a learned potential, and not DFT (88 atoms): 20 s on one shared H100.", "rev-vdW-DF2 relaxation of a slab, 6 runs (84 to 88 atoms): 23 to 119 s each on 16 vCPUs (AMD EPYC).", "rev-vdW-DF2 single point on a slab, with a search for lower electronic states, 3 runs (84 to 88 atoms): 16 to 294 s each on 16 vCPUs (AMD EPYC).", "r²SCAN+rVV10 single point on a slab, with a search for lower electronic states, 2 runs (84 to 88 atoms): 92 to 145 s each on 16 vCPUs (AMD EPYC).", "optB88-vdW single point on a slab, with a search for lower electronic states, 2 runs (84 to 88 atoms): 29 to 64 s each on 16 vCPUs (AMD EPYC).", "RPBE single point on a slab, with a search for lower electronic states, 2 runs (84 to 88 atoms): 41 s each on 16 vCPUs (AMD EPYC).", "rev-vdW-DF2 force constants of an adsorbate by finite differences in the DFT code (88 atoms): 297 s on 16 vCPUs (AMD EPYC)."]}